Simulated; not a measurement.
{"formula": "MoIn4", "space_group": "Im-3m", "property": "plasma frequency and Fermi velocity", "method": {"name": "r²SCAN", "program": "The DFT code and BoltzTraP2 26.3.1", "known_error": "In our tests on 28 metals, its plasma frequencies missed the measured ones by 13% in the median and were mostly too high, most of all in the magnets Fe and FeSn, at 1.7 and 2.6 times the measured."}, "notes": ["BoltzTraP2 interpolated the bands from 413 irreducible k-points. The sums over the Fermi surface are at 300 K, without spin–orbit coupling. The plasma frequency is Drude's, unscreened. All electrons are taken to have one mean free path λ, which isn't calculated. Correlations that make electrons heavier are left out."], "caution": "Some of these results are doubtful; see the notes after them.", "values": {"plasma_frequency_eV": 1.16, "rms_fermi_velocity_1e5_m_per_s": 4.37, "resistivity_times_mean_free_path_1e-16_ohm_m2": 173}, "structure": {"cell": {"a": 6.358}, "sites": [["Mo", "2a", 0, 0, 0], ["In", "8c", 0.25, 0.25, 0.25]], "relaxed_in": "r²SCAN", "starting_structure": "a calculated one from the Alexandria database"}, "ground_state": {"method": "r²SCAN", "program": "dft", "energy_above_hull_meV_per_atom": 0, "magnetic_order": "none"}, "notes_on_the_results": {"notes": ["On their own k-mesh, these sums have 0.069 states per eV and atom at the Fermi level.", "In this method it has few carriers, whose number rests on a slight overlap of the bands, so these figures are only rough."]}, "run_times": {"this_property": ["r²SCAN single point with band energies, 6 runs (5 atoms, 7×7×7 k-mesh): from 7 s (bands at 35 k-points) to 15 s (bands at 320 k-points) on 4 vCPUs (AMD EPYC), summing to 65 s.", "r²SCAN single point with band energies (5 atoms, 7×7×7 k-mesh, bands at 413 k-points): 9 s on 16 vCPUs (AMD EPYC).", "BoltzTraP2, band interpolation and Boltzmann transport, 4 runs (5 atoms, 5 bands): from 4 s (35 irreducible k-points) to 6 s (413 irreducible k-points) on 4 vCPUs (Intel Xeon), summing to 20 s.", "Together these used 8.1 vCPU-minutes."]}}